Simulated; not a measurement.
{"series": "Scattering at PtAl2(110), with one point defect in a cell", "what_changes": "the defect", "about": "These values are gathered from the members' own records, and the series may have further members that aren't given here. A pair of members is compared in the methods that have both. The methods disagree on it if two put it in opposite orders, each by more than any stated margin, and it's otherwise too close to tell if one is within that margin. Signs are counted likewise. A percentage is null where the mean size is within the margin. Agreement between methods doesn't show that they're right.", "quantities": [{"quantity": "drift_lost", "methods_and_checks": ["Plane-wave PAW DFT in the DFT code gave the probabilities with which the face reflects each Bloch state at the Fermi level of a half-infinite crystal into each other one. Boltzmann's equation then gave what that costs a current along the face, with the crystal's own band velocities and one mean free path for all states. Nothing is fitted. Structures were relaxed in r²SCAN (with rVV10 under a sheet), in cells about 1 nm wide, but for steps and ordered layers. A learned potential first relaxed any defects and roughness, and annealed or melted any cover that was laid at random, which may have ordered. All methods share those structures. Faces and their endings were chosen by their geometry, and not by their energies. drift_lost is 0 for a face that keeps every electron's velocity along it, and 1 for a diffuse one, and it passes 1 where electrons are turned back. One minus it is the specularity that gives a thick film the same resistivity under Fuchs' boundary condition on this crystal's own Fermi surface. That isn't the one that the free-electron formula would fit, nor the share that keeps its wavevector. The added resistivity times the thickness is for one such face on a film that is much thicker than the mean free path, and doesn't depend on that path. Both are means over the current's directions in the face, unless one is named. A point defect's cross-section is the rise in drift_lost over the flat bare face's, times the area for each defect. The atoms are frozen. Left out are roughness on scales beyond the cell, any conduction by surface states or by a covering layer itself, collisions while an electron lingers at the face, and a thin film's own quantised bands. This method missed its lab check. The main method differed from 14 measured rises in resistivity of thin single-crystal films, of 6 elemental metals, by a factor of 1.8 on average (all too low), with a guessed roughness or cover and the other face diffuse. In the one magnet it was over fourfold too low. It differed from 12 measured effects of covering or roughening a face by a factor of 2.0 on average, and on differences between one metal's covers did hardly better than predicting none. Nearly all of those measurements are from one laboratory. No compound has a firm check. Earlier calculations of scattering at faces missed too. For adsorbates in eight small cells, a cutoff of 570 eV, a thicker slab and a denser self-consistent mesh each moved drift_lost by at most 1.5%, four times the summed k-points by at most 3% (but one bare face's by 7%), and a deeper and finer relaxation by at most 6%. Cells 1.5 times as wide moved it by at most 3% for four rough faces and by +13% for an oxidised one, and raised four lone adsorbates' cross-sections by 0 to 23%. A smearing of 0.2 eV can itself change a face's reflections. Quantum wave packets, in tight-binding models fitted to DFT, were run on wide unrelaxed films 4 to 10 nm thick, with a lifetime of 15 fs. Their rise over the bulk's resistivity was the following multiple of this model's for the same finite film: 1.07 to 1.4 for rough Cu(111) and Cu(100), 1.4 to 1.6 for rough Rh(111), 1.6 to 2.4 for rough Mo(100), 0.8 to 0.9 for flat Cu(111), 1.2 to 1.3 for flat Rh(111), and 1.6 to 1.9 for flat Mo(100). On flat Cu(100) they gave a rise of 2 to 4%, where this model gives under 0.5%."], "members": [{"member": "flat and bare", "r²SCAN": 0.364, "PBEsol": 0.358, "LAK": 0.356, "PBEsol+SOC": 0.342}, {"member": "one adsorbed C in the cell", "note": "It has one in each 148 Å².", "r²SCAN": 0.642, "PBEsol": 0.64, "LAK": 0.638, "PBEsol+SOC": 0.645}, {"member": "one adsorbed Cl in the cell", "note": "It has one in each 148 Å².", "r²SCAN": 0.459, "PBEsol": 0.45, "LAK": 0.45, "PBEsol+SOC": 0.435}, {"member": "one adsorbed F in the cell", "note": "It has one in each 148 Å².", "r²SCAN": 0.459, "PBEsol": 0.45, "LAK": 0.451, "PBEsol+SOC": 0.434}, {"member": "one adsorbed H in the cell", "note": "It has one in each 148 Å².", "r²SCAN": 0.488, "PBEsol": 0.482, "LAK": 0.481, "PBEsol+SOC": 0.47}, {"member": "one adsorbed N in the cell", "note": "It has one in each 148 Å².", "r²SCAN": 0.668, "PBEsol": 0.666, "LAK": 0.657, "PBEsol+SOC": 0.647}, {"member": "one adsorbed O in the cell", "note": "It has one in each 148 Å².", "r²SCAN": 0.535, "PBEsol": 0.526, "LAK": 0.524, "PBEsol+SOC": 0.51}], "agreement": {"margin": 0.02, "all methods": {"on_each_member's_sign": {"agree": 7, "disagree": 0}, "on_each_pair's_order": {"agree": 19, "disagree": 0, "too_close_to_tell": 2}}, "PBEsol against r²SCAN": {"on_each_member's_sign": {"agree": 7, "disagree": 0}, "on_each_pair's_order": {"agree": 20, "disagree": 0, "too_close_to_tell": 1}, "mean_difference": -0.00614, "mean_absolute_difference_as_percent_of_the_mean_size": 1.2, "mean_absolute_difference_in_changes_between_members_as_percent_of_their_mean_size": 2.8}, "LAK against r²SCAN": {"on_each_member's_sign": {"agree": 7, "disagree": 0}, "on_each_pair's_order": {"agree": 19, "disagree": 0, "too_close_to_tell": 2}, "mean_difference": -0.00829, "mean_absolute_difference_as_percent_of_the_mean_size": 1.6, "mean_absolute_difference_in_changes_between_members_as_percent_of_their_mean_size": 2.2}, "PBEsol+SOC against r²SCAN": {"on_each_member's_sign": {"agree": 7, "disagree": 0}, "on_each_pair's_order": {"agree": 19, "disagree": 0, "too_close_to_tell": 2}, "mean_difference": -0.0189, "mean_absolute_difference_as_percent_of_the_mean_size": 3.8, "mean_absolute_difference_in_changes_between_members_as_percent_of_their_mean_size": 7.5}}}]}